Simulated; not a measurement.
{"formula": "BaYMgNbO6", "space_group": "P1", "property": "infrared spectrum", "method": {"name": "r²SCAN, from the harmonic vibrations at Γ and the Born charges", "program": "dft", "known_error": "In our tests of r²SCAN on 200 measured infrared and Raman lines of 41 crystals, half of the frequencies were within 1.6% and nine in ten within 7%, soft ones worst, but no intensity was compared with a measurement."}, "notes": ["By symmetry, the optical modes are 27A, seen in both Raman and infrared spectra.", "Only a few kinds of bond are examined in naming a mode's motion, so it may also stretch others.", "The lines are at their harmonic, transverse frequencies. Stability away from Γ wasn't calculated. Intensities are areas, averaged over directions and for a mole of the formula as it's written. A relative one has the largest as 100. Only the main shares of the kinetic energy are given.", "The remaining notes are on the crystal's structure and ground state.", "In a wide-gap oxide of Ti, V, Nb, Ta, Mo or W, the gap in r²SCAN is typically 0 to 15% below the measured edge of absorption, by our tests."], "caution": "Some of these results are doubtful; see the notes after them.", "values": {"infrared_active_lines": 27, "strongest_line_cm-1": 283, "its_intensity_km_per_mol": 1420, "total_intensity_km_per_mol": 10028, "highest_polar_longitudinal_frequency_cm-1": 760, "lines": [{"frequency_cm-1": 139, "symmetry": "A", "relative_intensity": 1, "raman_active": true, "kinetic_energy": "Ba 47%, Y 44%"}, {"frequency_cm-1": 149, "symmetry": "A", "relative_intensity": 2, "raman_active": true, "kinetic_energy": "Ba 64%, Y 24%"}, {"frequency_cm-1": 157, "symmetry": "A", "relative_intensity": 27, "raman_active": true, "kinetic_energy": "O 35%, Ba 34%, Y 19%"}, {"frequency_cm-1": 167, "symmetry": "A", "relative_intensity": 12, "raman_active": true, "kinetic_energy": "O 52%, Ba 29%"}, {"frequency_cm-1": 171, "symmetry": "A", "relative_intensity": 9, "raman_active": true, "kinetic_energy": "O 45%, Y 23%, Ba 19%"}, {"frequency_cm-1": 192, "symmetry": "A", "relative_intensity": 29, "raman_active": true, "kinetic_energy": "O 41%, Y 40%, Nb 16%"}, {"frequency_cm-1": 205, "symmetry": "A", "relative_intensity": 2, "raman_active": true, "kinetic_energy": "O 72%, Y 17%"}, {"frequency_cm-1": 220, "symmetry": "A", "relative_intensity": 20, "raman_active": true, "kinetic_energy": "Y 50%, Nb 22%"}, {"frequency_cm-1": 262, "symmetry": "A", "relative_intensity": 41, "raman_active": true, "kinetic_energy": "O 77%"}, {"frequency_cm-1": 270, "symmetry": "A", "relative_intensity": 24, "raman_active": true, "kinetic_energy": "O 94%"}, {"frequency_cm-1": 283, "symmetry": "A", "relative_intensity": 100, "raman_active": true, "kinetic_energy": "Mg 55%, O 34%", "motion": "stretches Mg–O"}, {"frequency_cm-1": 296, "symmetry": "A", "relative_intensity": 73, "raman_active": true, "kinetic_energy": "Mg 51%, O 45%", "motion": "stretches Mg–O"}, {"frequency_cm-1": 305, "symmetry": "A", "relative_intensity": 9, "raman_active": true, "kinetic_energy": "O 93%"}, {"frequency_cm-1": 327, "symmetry": "A", "relative_intensity": 74, "raman_active": true, "kinetic_energy": "O 60%, Nb 22%, Mg 17%"}, {"frequency_cm-1": 337, "symmetry": "A", "relative_intensity": 34, "raman_active": true, "kinetic_energy": "Nb 37%, O 36%, Mg 26%"}, {"frequency_cm-1": 348, "symmetry": "A", "relative_intensity": 85, "raman_active": true, "kinetic_energy": "O 62%, Mg 19%, Nb 18%"}, {"frequency_cm-1": 359, "symmetry": "A", "relative_intensity": 4, "raman_active": true, "kinetic_energy": "O 71%, Mg 20%"}, {"frequency_cm-1": 367, "symmetry": "A", "relative_intensity": 8, "raman_active": true, "kinetic_energy": "Mg 58%, Nb 24%, O 17%"}, {"frequency_cm-1": 422, "symmetry": "A", "relative_intensity": 3, "raman_active": true, "kinetic_energy": "O 98%"}, {"frequency_cm-1": 435, "symmetry": "A", "relative_intensity": 11, "raman_active": true, "kinetic_energy": "O 98%"}, {"frequency_cm-1": 457, "symmetry": "A", "relative_intensity": 8, "raman_active": true, "kinetic_energy": "O 98%"}, {"frequency_cm-1": 495, "symmetry": "A", "relative_intensity": 19, "raman_active": true, "kinetic_energy": "O 95%", "motion": "stretches Nb–O"}, {"frequency_cm-1": 498, "symmetry": "A", "relative_intensity": 1, "raman_active": true, "kinetic_energy": "O 99%", "motion": "stretches Nb–O"}, {"frequency_cm-1": 538, "symmetry": "A", "relative_intensity": 40, "raman_active": true, "kinetic_energy": "O 94%", "motion": "stretches Nb–O"}, {"frequency_cm-1": 559, "symmetry": "A", "relative_intensity": 34, "raman_active": true, "kinetic_energy": "O 94%", "motion": "stretches Nb–O"}, {"frequency_cm-1": 586, "symmetry": "A", "relative_intensity": 31, "raman_active": true, "kinetic_energy": "O 97%", "motion": "stretches Nb–O"}, {"frequency_cm-1": 751, "symmetry": "A", "relative_intensity": 3, "raman_active": true, "kinetic_energy": "O 100%", "motion": "stretches Nb–O and Mg–O"}]}, "structure": {"cell": {"a": 5.632, "b": 5.629, "c": 5.639, "alpha": 90.72, "beta": 118.94, "gamma": 119.8}, "sites": [["Ba", "1a", 0, 0, 0], ["Y", "1a", 0.003, 0.5294, 0.4745], ["Mg", "1a", 0.5039, 0.2551, 0.7528], ["Nb", "1a", 0.5042, 0.7502, 0.2547], ["O", "1a", 0.0132, 0.5259, 0.0676], ["O", "1a", 0.4436, 0.901, 0.9331], ["O", "1a", 0.4495, 0.5404, 0.5339], ["O", "1a", 0.5078, 0.4574, 0.0699], ["O", "1a", 0.6213, 0.1138, 0.4898], ["O", "1a", 0.9969, 0.9389, 0.4874]], "relaxed_in": "r²SCAN", "starting_structure": "a calculated one from the Alexandria database"}, "ground_state": {"method": "r²SCAN", "program": "dft", "energy_above_hull_meV_per_atom": 87, "magnetic_order": "none"}, "notes_on_the_results": {"notes": ["The second strongest line, at 348 cm⁻¹, is 85% as strong as the strongest, so a small error could make them change places.", "The Born charges, as means over directions and each element's atoms, are 2.70 for Ba, 3.85 for Y, 2.59 for Mg, 5.85 for Nb and −2.50 for O. A line's dipole needn't follow from the mean Born charges, since their principal values run from −3.83 to −1.71 for O."]}, "run_times": {"this_property": ["r²SCAN DFPT Γ-point phonons, permittivity and Born charges with their ground state (10 atoms, 4×4×4 k-mesh, further k-points of its own for the field's response): 26 s on 16 vCPUs (Intel Xeon)."]}}